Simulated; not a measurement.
{"formula": "NaBa4CuO4(CO3)2", "space_group": "I-42m", "property": "second-order optical susceptibility", "method": {"name": "r²SCAN perturbation theory to third order, for the electrons at low frequency with the ions held", "program": "The DFT code, with our own scripts for the figures over directions", "known_error": "In our tests on 17 crystals with gaps over 1.5 eV in r²SCAN, a main entry was typically 15% from the one measured with infrared light and at worst 3 times it, in NaNO₂, and small entries were far rougher."}, "notes": ["The response has local fields but no excitons, and keeps r²SCAN's own gap, which is about 1.5 eV on its k-mesh, though a mesh can miss the band edges.", "d is half of χ⁽²⁾, in Voigt's notation with x, y and z along a, b and c. Symmetry, and Kleinman's at low frequency, gives the entries that aren't listed, and all change sign in the inverted crystal.", "A powder's d is Kurtz and Perry's root mean square over orientations, which ignores phase matching. The largest d is a size, without its sign.", "Miller's ratio is the powder's d over the cube of the mean linear susceptibility.", "Copper's filled 3d levels lie too high in r²SCAN, which often makes the gap far too narrow, so the electrons' response may be several times too large.", "The remaining notes are on the crystal's structure and ground state.", "In our tests on oxides and fluorides of Cu or Ag that is beyond divalent, the gap in r²SCAN was typically 45 to 65% narrower than HSE06's, which may itself be too wide."], "structure": {"cell": {"a": 5.826, "c": 15.427}, "sites": [["Na", "2a", 0, 0, 0], ["Ba", "8h", 0, 0.5, 0.1173], ["Cu", "2b", 0, 0, 0.5], ["C", "4e", 0, 0, 0.2322], ["O", "4e", 0, 0, 0.148], ["O", "8i", 0.1367, 0.1367, 0.2722], ["O", "8i", 0.2229, 0.2229, 0.5024]], "relaxed_in": "r²SCAN", "starting_structure": "a calculated one from the Materials Project"}, "values": {"powder_d_pm_per_V": 1.99, "largest_d_with_pump_and_harmonic_polarised_alike_pm_per_V": 2.72, "light_polarised_for_that_d": "at θ = 55° from z and φ = 45° from x", "d_pm_per_V": {"d14": 2.35}, "refractive_indices_for_light_polarised": {"across c": 1.893, "along c": 1.825}, "miller_ratio_pm_per_V": 0.128}, "ground_state": {"method": "r²SCAN", "program": "dft", "energy_above_hull_meV_per_atom": 0, "magnetic_order": "none"}, "run_times": {"this_property": ["r²SCAN DFPT Raman tensors and χ⁽²⁾ with their ground state (18 atoms, 4×4×4 k-mesh, further k-points of its own for the field's response): 85 s on 16 vCPUs (Intel Xeon)."]}}